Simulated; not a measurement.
{"material": "amorphous Ge₈S₅₆Se₃₆", "nominal_atomic_percent": {"Ge": 8.0, "S": 56.0, "Se": 36.0}, "how_its_cells_were_made": "A learned potential (a NEP) cooled 6 melts of about 100 atoms (starting temperature 1200 K) at 0.7 K/ps, under 0.3 GPa, and another, PET-MAD, annealed them. VASP, in r²SCAN+rVV10 without spin, then relaxed each glass's atoms and volume at 0 K. The melts were cooled under a load, which was chosen to bring six trial glasses near their measured densities. So fast a quench leaves more disorder than a real glass has, and the composition may really crystallise or unmix.", "cell": "Number 2 of 6. One cell's values scatter about the glass's.", "atoms_in_the_cell": {"Ge": 8, "S": 56, "Se": 36}, "structure": {"method": "A learned potential's quench, last relaxed in r²SCAN+rVV10 by our DFT code.", "cubic_cell_side_angstrom": 14.206, "positions_angstrom": {"Ge": [[1.95, 11.72, 11.97], [0.76, 0.51, 2.39], [3.91, 12.6, 9.32], [10.45, 7.71, 3.65], [3.88, 0.43, 12.16], [7.76, 5.9, 12.92], [5.42, 11.55, 12.33], [7.39, 8.56, 4.08]], "S": [[5.92, 13.44, 3.11], [9.16, 11.22, 9.22], [13.98, 9.22, 11.18], [7.67, 0.8, 9.15], [6.25, 0.06, 5.01], [5.81, 8.6, 7.8], [9.9, 6.12, 10.4], [9.98, 3.32, 1.96], [10.78, 9.38, 5.07], [10.88, 1.48, 1.93], [0.3, 1.63, 4.31], [12.42, 7.15, 2.74], [4.18, 8.96, 9.07], [1.98, 13.74, 12.89], [5.6, 13.62, 13.14], [1.94, 11.64, 9.75], [5.75, 11.61, 10.11], [8.17, 1.35, 11.06], [6.21, 8.71, 13.83], [10.08, 2.18, 11.09], [6.95, 2.93, 0.83], [6.44, 7.53, 12.14], [9.7, 6.75, 13.72], [0.86, 5.4, 2.14], [9.08, 1.69, 6.04], [0.81, 2.77, 10.94], [1.08, 2.03, 0.76], [1.51, 0.73, 5.72], [9.38, 13.9, 6.62], [7.12, 10.45, 13.32], [13.68, 8.52, 3.57], [8.76, 8.35, 2.32], [6.77, 7.0, 8.62], [9.09, 13.22, 0.65], [2.42, 12.03, 3.68], [2.84, 4.96, 2.28], [3.33, 6.7, 12.83], [10.34, 0.58, 0.13], [13.8, 1.41, 13.64], [11.45, 4.12, 7.0], [13.08, 10.01, 9.48], [11.35, 0.61, 10.7], [9.47, 9.26, 9.8], [2.76, 13.68, 2.51], [13.94, 7.43, 6.73], [6.39, 6.64, 4.67], [1.44, 7.22, 13.35], [9.0, 12.22, 11.0], [10.55, 10.51, 13.53], [12.3, 13.13, 5.24], [13.38, 3.78, 11.23], [8.03, 3.07, 2.57], [4.09, 2.51, 12.96], [10.34, 11.66, 1.08], [3.87, 0.55, 9.94], [0.32, 0.89, 9.9]], "Se": [[10.38, 6.02, 6.8], [6.26, 4.96, 0.31], [4.28, 7.32, 4.57], [4.64, 3.75, 11.19], [0.18, 5.55, 5.63], [2.68, 3.46, 7.7], [6.04, 1.98, 8.17], [3.81, 6.96, 2.29], [1.5, 8.71, 6.66], [10.08, 12.8, 4.92], [11.01, 11.96, 11.96], [9.95, 2.72, 7.81], [11.15, 6.0, 12.19], [8.73, 9.31, 5.96], [9.46, 5.79, 4.65], [2.35, 10.22, 2.41], [0.45, 3.95, 7.33], [11.43, 8.73, 8.86], [2.98, 5.37, 11.03], [2.6, 7.58, 8.5], [3.28, 1.99, 5.89], [3.54, 10.25, 12.9], [5.64, 10.01, 3.47], [0.15, 9.73, 1.76], [8.26, 4.7, 10.92], [6.18, 12.64, 6.46], [14.05, 10.86, 12.67], [13.18, 13.35, 1.67], [3.89, 12.28, 6.98], [12.44, 3.03, 13.36], [0.4, 5.43, 14.17], [13.12, 11.96, 3.63], [5.37, 5.37, 7.97], [12.65, 1.22, 8.93], [7.22, 11.73, 2.81], [6.63, 3.79, 6.78]]}}, "density": {"method": "The volume that VASP's r²SCAN+rVV10 gave after the learned potential's quench.", "known_error": "It was about 4% under the measured density in 32 chalcogenide glasses and films.", "g_per_cm3": 3.02}, "thermal_conductivity": {"method": "Calculated by the harmonic theory of Allen and Feldman, in r²SCAN+rVV10 without spin, by our plane-wave PAW DFT code. That relaxed the cell's atoms again at its volume, to 0.003 eV/Å, and found its force constants by perturbation theory, at 300 eV and Γ. They were interpolated to 4×4×4 wavevectors, with the long-ranged forces of the Born charges. A mode's diffusivity sums its couplings to the others by the heat flux, and we gave that sum's delta function a Gaussian's standard deviation of 0.51 meV, which is four spacings of the lower half of the modes. The modes have Bose–Einstein statistics, and the structure is frozen at every temperature. Anharmonicity, the long free paths of sound waves, any electrons' heat and a film's interfaces are left out.", "known_error": "It usually reads low, and it failed its check on changes. For about 35 chalcogenide glasses and films at room temperature, it gave a median of about 0.75 of the measured value, and 0.6 to 1.15 for eight in ten. Most bulk selenides read about 0.7, as did Ge₂Sb₂Te₅, the best-measured film, while one laboratory's films and two Te-rich glasses mostly read high. It followed the changes among bulk Ge–Ga–Se glasses, but among like tellurides it did worse than assuming none. Other temperatures are unchecked, and many such glasses soften or crystallise below 600 K.", "at_300_k_w_per_m_k": 0.136, "along_x_y_and_z_at_300_k_w_per_m_k": [0.163, 0.153, 0.0934], "by_temperature_w_per_m_k": {"100 K": 0.124, "150 K": 0.131, "200 K": 0.134, "250 K": 0.136, "300 K": 0.136, "400 K": 0.137, "500 K": 0.138, "600 K": 0.138}}, "dielectric_response": {"method": "Perturbation theory in r²SCAN+rVV10 by our DFT code, on one shifted k-point, with the ions' part from the harmonic modes at Γ. One soft mode can dominate that part in a cell.", "known_error": "These weren't checked against measurements, and defect levels in a quenched cell's gap can inflate them. In 99 chalcogenide cells the electronic constant was a median 6% above that of a method in VASP, and the static one 9%.", "electronic_dielectric_constant": 5.38, "static_dielectric_constant": 6.19, "mean_born_charges_e": {"Ge": 2.47, "S": -0.35, "Se": 0.0}}, "run_times": ["r²SCAN+rVV10 relaxation, perturbation theory with a field and Allen–Feldman sums in our DFT code (100 atoms): 727 s on 16 vCPUs (AMD EPYC)."]}